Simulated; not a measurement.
{"formula": "Y2Bi2O7", "space_group": "Cm", "property": "orbital make-up of the electronic states", "method": {"name": "r²SCAN, with Löwdin's projections of the states", "program": "our DFT code", "known_error": "In our tests on 61 crystals, our DFT code and VASP agreed within 0.05 eV on a centre and 1 point on a share nine times in ten, but another choice of orbitals often changes a share by 10 to 60% of itself, and typically moves a centre by 0.1 eV, or by 0.3 for an early metal's d and 0.7 for a metal's p."}, "notes": ["Our DFT code projects the states on free atoms' orbitals, made orthogonal by Löwdin's method, and our own script averages over energy, so counts and shares are approximate.", "A shell's centre is the mean energy of the middle 80% of its filled states, over all its element's atoms, and its marks are the means around their 10% and 90% points. Its count includes its share of the bonds, so a formally empty shell has one too.", "What a shell has below the lowest energy that is counted, as in the 2s bands of N, O and F, is left out, so its count can be short.", "Energies are from the valence-band top, and states are counted down to −12 eV, or −17 for Bi 6s. A shell may have gaps between its marks, so its centre is a mean and needn't be a level. Weight in a distant band can pull a mark far out, and the centre too.", "The shares of the highest filled and the lowest empty state are means over any states that are degenerate with them. Those within 0.3 eV can differ, since a flatter band nearby can outweigh that state.", "The rest of the states lies in shells that aren't named, such as most elements' outer s, or in no orbital, as between the atoms. Most metals' empty p shells aren't projected on, so their neighbours' counts and shares take in part of that weight.", "The d shell of Y is wide enough to take in part of the neighbours' states, so its weight in the filled states can be too high.", "These states are calculated without spin–orbit coupling, which would split Bi 6p.", "The remaining notes are on the crystal's structure and ground state.", "The gap in r²SCAN is typically 20 to 30% too narrow, by our tests."], "values": {"filled_shells": {"Y 4d": {"electrons_per_atom": 1.1, "centre_eV": -2.49, "lower_mark_eV": -4.7, "upper_mark_eV": -0.9}, "Bi 6s": {"electrons_per_atom": 1.3, "centre_eV": -8.45, "lower_mark_eV": -9.5, "upper_mark_eV": -3.3}, "Bi 6p": {"electrons_per_atom": 1.3, "centre_eV": -3.48, "lower_mark_eV": -4.5, "upper_mark_eV": -1.2}, "O 2p": {"electrons_per_atom": 4.9, "centre_eV": -1.95, "lower_mark_eV": -4.3, "upper_mark_eV": -0.5}}, "shares_within_0.3_eV_of_the_valence_band_top_percent": {"O 2p": 81, "Bi 6s": 8, "Bi 6p": 6, "Y 4d": 2, "the rest": 2}, "shares_within_0.3_eV_of_the_conduction_band_bottom_percent": {"O 2p": 54, "Bi 6s": 28, "Y 4d": 6, "Bi 6p": 2, "the rest": 9}, "shares_of_the_highest_filled_state_percent": {"O 2p": 85, "Bi 6s": 7, "Bi 6p": 5, "Y 4d": 1, "the rest": 2}, "shares_of_the_lowest_empty_state_percent": {"O 2p": 53, "Bi 6s": 28, "Y 4d": 6, "Bi 6p": 2, "the rest": 12}}, "structure": {"cell": {"a": 7.387, "b": 8.129, "c": 5.318, "beta": 96.14}, "sites": [["Y", "4b", 0, 0.2359, 0], ["Bi", "2a", 0.2248, 0, 0.5027], ["Bi", "2a", 0.7373, 0, 0.5279], ["O", "2a", 0.0187, 0, 0.7469], ["O", "2a", 0.4362, 0, 0.7855], ["O", "2a", 0.9793, 0, 0.25], ["O", "4b", 0.2319, 0.2996, 0.7819], ["O", "4b", 0.2924, 0.1912, 0.278]], "relaxed_in": "r²SCAN", "starting_structure": "a calculated one from the Alexandria database"}, "ground_state": {"method": "r²SCAN", "program": "our DFT code", "energy_above_hull_meV_per_atom": 79, "magnetic_order": "none"}, "run_times": {"this_property": ["Our DFT code, r²SCAN single point with density of states (11 atoms, 5×5×5 k-mesh, 1,100-point k-mesh for the density of states): 32 s on 16 vCPUs (AMD EPYC)."]}}